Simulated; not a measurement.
{"formula": "Cs2AgBiBr6", "space_group": "Fm-3m", "property": "the band gap in LAK, TASK, mTASK or HLE17, semilocal stand-ins for a hybrid", "method": {"name": "a meta-GGA made for gaps, starting from the crystal as relaxed in r²SCAN+rVV10", "program": "VASP 6.6.1", "settings": {"functional": "LAK"}, "run_in": "LAK", "in_general": "Each meta-GGA is self-consistent on the ground state's structure and magnetic order, without spin–orbit coupling. In our tests against measured gaps, mean errors for s–p semiconductors and wide-gap insulators were: TASK +0.1 and −0.5 eV, mTASK +0.4 and +0.5, LAK −0.2 and −2.4, HLE17 −0.3 and −1.7, and r²SCAN −0.6 and −2.5. All were low for oxides with empty d shells, and TASK averaged −0.7 in oxides and fluorides. VASP gives the levels, and our own scripts find the band edges. Any check in GPAW calls Libxc through a wrapper of our own for LAK and HLE17, and makes some of its PAW files afresh."}, "values": {"band_gap_in_LAK_in_eV": 1.93, "excess_of_the_least_direct_gap_over_the_band_gap_in_LAK_in_eV": 1.05}, "structure": {"cell": {"a": 11.236}, "sites": [["Cs", "8c", 0.25, 0.25, 0.25], ["Ag", "4a", 0, 0, 0], ["Bi", "4b", 0.5, 0.5, 0.5], ["Br", "24e", 0.2472, 0, 0]], "relaxed_in": "r²SCAN+rVV10", "starting_structure": "a calculated one from the Materials Project"}, "notes_on_the_results": {"notes": ["Band gap in LAK, by VASP, on the structure that r²SCAN+rVV10 gave: 1.93 eV, indirect, from X to L. The least direct gap is 2.98 eV, at a point near k = (0.75, 0.5, 0.25). Here k is in the reciprocal axes of the conventional cell.", "Band gap in r²SCAN+rVV10 itself, by our DFT code in the ground state: 1.60 eV, indirect, from X to L."]}, "run_times": {"this_calculation": ["VASP, LAK ground state and band-edge search (10 atoms, 3×3×3 k-mesh): 3.7 min on 16 vCPUs (AMD EPYC)."]}}